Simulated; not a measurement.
{"formula": "SrMgSn6", "space_group": "Amm2", "property": "Bader charges", "method": {"name": "r²SCAN, with Bader's analysis of the density", "program": "our DFT code", "known_error": "In our tests on over 100 crystals, our DFT code's and VASP's mean charges of an element differed by 0.01 e in the median, and by about 0.3 e at most, in perchlorates, where our DFT code's match a calculation with all the electrons."}, "notes": ["Sites are numbered by element in the order of the structure's list, and are given only where an element's atoms differ by 0.05 e or more.", "A Bader charge is not an oxidation state: in a salt it's usually smaller, and in an alloy it also counts how the atoms share the space.", "Our own script averages the atoms' charges, and gives any maximum of the density on a bond between two like atoms of a non-metal or metalloid to those atoms.", "Electrons between the atoms, as in an electride, count as an atom's unless the density has a maximum there.", "The values leave out spin–orbit coupling.", "The remaining notes are on the crystal's structure and ground state.", "r²SCAN puts grey tin, the reference for Sn, about 0.1 eV per atom too far below white tin, the metal (against the real difference in Mehl et al., arXiv:2010.07168). So a metal's formation energy can be about 0.1 eV too high for each Sn atom, as our fit to measured intermetallics also finds, with a wide scatter. That changes its energy above the hull only where elemental Sn is a competing phase."], "values": {"mean_charges_e": {"Sr": 1.36, "Mg": 1.41, "Sn": -0.46}, "charges_of_unlike_sites_e": {"Sn1": -0.34, "Sn2": -0.22, "Sn3": -0.69, "Sn4": -0.42}, "mean_basin_volumes_Å3": {"Sr": 20.9, "Mg": 9.0, "Sn": 33.6}}, "structure": {"cell": {"a": 4.529, "b": 8.619, "c": 11.874}, "sites": [["Sr", "2a", 0, 0, 0], ["Mg", "2b", 0.5, 0, 0.2638], ["Sn", "2a", 0, 0, 0.456], ["Sn", "2b", 0.5, 0, 0.7816], ["Sn", "4d", 0, 0.2399, 0.2622], ["Sn", "4e", 0.5, 0.218, 0.5853]], "relaxed_in": "r²SCAN", "starting_structure": "a calculated one from the Alexandria database"}, "ground_state": {"method": "r²SCAN", "program": "our DFT code", "energy_above_hull_meV_per_atom": 139, "magnetic_order": "none"}, "run_times": {"this_property": ["Our DFT code, r²SCAN single point with Bader charges (8 atoms, 384 k-points): 42 s on 4 vCPUs (AMD EPYC)."]}}